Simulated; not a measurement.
{"formula": "Ca4AuBiO", "space_group": "I4mm", "property": "electric field gradients and quadrupole couplings", "method": {"name": "r²SCAN+rVV10", "program": "dft", "known_error": "These runs use's own PAW data, which differ from the ground state's."}, "notes": ["Spin–orbit coupling is left out, which can move the gradients at and beside Au and Bi. In our tests it moved some heavy elements' by next to nothing, and Bi's in Bi₂Se₃ by over half."], "structure": {"cell": {"a": 4.644, "c": 16.215}, "sites": [["Ca", "2a", 0, 0, 0], ["Ca", "2a", 0, 0, 0.3478], ["Ca", "4b", 0, 0.5, 0.1569], ["Au", "2a", 0, 0, 0.5294], ["Bi", "2a", 0, 0, 0.7993], ["O", "2a", 0, 0, 0.1445]], "relaxed_in": "r²SCAN+rVV10", "starting_structure": "a calculated one from the Alexandria database"}, "values": {"sites": {"Ca1": {"Vzz_1e21_V_per_m2": -2.85, "asymmetry": 0.0, "isotope": "43Ca", "quadrupole_coupling_size_MHz": 2.81, "highest_NQR_line_MHz": 0.603}, "Ca2": {"Vzz_1e21_V_per_m2": 1.33, "asymmetry": 0.0, "isotope": "43Ca", "quadrupole_coupling_size_MHz": 1.31, "highest_NQR_line_MHz": 0.282}, "Ca3": {"Vzz_1e21_V_per_m2": -5.37, "asymmetry": 0.12, "isotope": "43Ca", "quadrupole_coupling_size_MHz": 5.29, "highest_NQR_line_MHz": 1.13}, "Au": {"Vzz_1e21_V_per_m2": 27.7, "asymmetry": 0.0, "isotope": "197Au", "quadrupole_coupling_size_MHz": 366, "highest_NQR_line_MHz": 183}, "Bi": {"Vzz_1e21_V_per_m2": 9.16, "asymmetry": 0.0, "Vzz_axis": "along c (towards a neighbouring Ca)", "isotope": "209Bi", "quadrupole_coupling_size_MHz": 93.5, "highest_NQR_line_MHz": 15.6}, "O": {"Vzz_1e21_V_per_m2": 1.82, "asymmetry": 0.0, "isotope": "17O", "quadrupole_coupling_size_MHz": 1.13, "highest_NQR_line_MHz": 0.339}}}, "ground_state": {"method": "r²SCAN+rVV10", "program": "dft", "energy_above_hull_meV_per_atom": 91, "magnetic_order": "none"}, "notes_on_the_results": {"notes": ["The gradients are for atoms at rest. Vzz is the tensor's principal value of largest size. A coupling is the size of eQVzz/h, for the isotope's tabulated quadrupole moment Q (Stone, IAEA, INDC(NDS)-0833, 2021, and for Bi arXiv:2503.19488). A site's number counts its element's sites in the structure's order.", "By Löwdin's projections in the DFT code, Bi's p orbital along the axis of Vzz holds 1.38 electrons, and the two across it 1.43 each on average. These counts move charge from anions to cations, so they compare only between sites with like neighbours, and to about 0.03 electron. In our tests an imbalance of under 0.2 electron followed the gradient poorly.", "The gradient at Au is less sure than the known error says. Those of linear gold(I) were 11 to 38% too small, and those of square-planar gold(III) up to 1.9 mm/s off, most of all where the measured one is near zero.", "At Ca1, Ca2, Ca3, Au and O, a coarser mesh of k-points may change the gradient by up to a quarter, or by 0.04 × 10²¹ V/m² where it is small.", "The remaining notes are on the crystal's structure and ground state.", "Spin–orbit coupling takes the ground state's density of states at the Fermi level from 0.24 to 0.30 per eV per atom."]}, "run_times": {"this_property": ["r²SCAN+rVV10 single point with electric field gradients (7 atoms, 2,352 k-points): 80 s on 4 vCPUs (Intel Xeon).", "r²SCAN+rVV10 single point with electric field gradients on a coarser k-mesh as a check (7 atoms, 1,125 k-points): 93 s on 4 vCPUs (Intel Xeon).", "r²SCAN+rVV10 single point (7 atoms, 512 k-points): 49 s on 4 vCPUs (Intel Xeon).", "Together these used 15 vCPU-minutes."]}}